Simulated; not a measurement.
{"formula": "Co2FeSi", "space_group": "P4/mmm", "property": "plasma frequency and Fermi velocity", "method": {"name": "r²SCAN", "program": "The DFT code and BoltzTraP2 26.3.1", "known_error": "In our tests on 28 metals, its plasma frequencies missed the measured ones by 13% in the median and were mostly too high, most of all in the magnets Fe and FeSn, at 1.7 and 2.6 times the measured."}, "notes": ["BoltzTraP2 interpolated the bands from 420 irreducible k-points. The sums over the Fermi surface are at 300 K, without spin–orbit coupling. The plasma frequency is Drude's, unscreened. All electrons are taken to have one mean free path λ, which isn't calculated. Correlations that make electrons heavier are left out.", "These are the figures of the magnetic order that is given, and can change much with that order.", "The remaining notes are on the crystal's structure and ground state.", "r²SCAN puts the magnetic metals Cr, Fe and Co too low in energy beside many of their compounds, so one that has been made can seem unstable, most of all where that element is among its competing phases.", "r²SCAN can give a metal moments that are too large, or that the real one lacks, and can choose the wrong order."], "values": {"plasma_frequency_eV": 5.16, "rms_fermi_velocity_1e5_m_per_s": 6.76, "resistivity_times_mean_free_path_1e-16_ohm_m2": 13.9, "lowest_plasma_frequency_eV": 5.1, "highest_plasma_frequency_eV": 5.19, "resistivity_times_mean_free_path_along_best_axis_1e-16_ohm_m2": 12.7, "resistivity_times_mean_free_path_along_worst_axis_1e-16_ohm_m2": 14.6, "spin_polarisation_of_current_percent": 86}, "structure": {"cell": {"a": 3.944, "c": 2.829}, "sites": [["Co", "2e", 0, 0.5, 0.5], ["Fe", "1a", 0, 0, 0], ["Si", "1c", 0.5, 0.5, 0]], "relaxed_in": "r²SCAN", "starting_structure": "a calculated one from the Alexandria database"}, "ground_state": {"method": "r²SCAN", "program": "dft", "energy_above_hull_meV_per_atom": 50, "magnetic_order": "ferromagnetic"}, "notes_on_the_results": {"notes": ["The plasma frequency is 5.19 eV in the ab plane and 5.10 along c, with a root mean square of 5.16.", "The resistivity times λ is 14.6 × 10⁻¹⁶ Ω m² in the ab plane and 12.7 along c, with a harmonic mean of 13.9.", "The mean plasma frequency is 4.98 eV for the majority spin and 1.35 eV for the minority spin, which add in squares. In these sums the two spins have 0.15 and 0.09 states per eV and atom, with root-mean-square velocities of 8.25 and 2.89 × 10⁵ m/s. With one relaxation time, the current's spin polarisation is 86%, in favour of the majority spin.", "The remaining notes are on the crystal's structure and ground state.", "The crystal lies 50 meV per atom above another structure of this formula, one from the Materials Project in space group Fm-3m."]}, "run_times": {"this_property": ["r²SCAN single point with band energies (4 atoms, 4,608 k-points, bands at 164 k-points, spin-polarised): 28 s on 4 vCPUs (AMD EPYC).", "r²SCAN single point with band energies, 2 runs (4 atoms, 4,608 k-points, spin-polarised): 12 s (bands at 320 k-points) and 13 s (bands at 420 k-points) on 16 vCPUs (AMD EPYC).", "BoltzTraP2, band interpolation and Boltzmann transport, 2 runs (4 atoms, 7 bands): 15 s (420 irreducible k-points) and 16 s (164 irreducible k-points) on 4 vCPUs (AMD EPYC).", "Together these used 11 vCPU-minutes."]}}